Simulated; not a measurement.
{"material": "amorphous Al₀.₈B₀.₂O₁.₅ on GaN", "family": "amorphous insulators on GaN and silicon carbide", "design": {"channel": "GaN", "host": "Al", "guest": "B", "share": 0.2, "nitrogen": 0}, "what": "one periodic stack of amorphous Al₀.₈B₀.₂O₁.₅ and GaN(0001), with two interfaces", "formula": "Al40Ga120B10H18N120O84", "method": "Quenched from the melt with the learned potential PET-MAD, and partly relaxed in r²SCAN with the channel's inner planes held. The barriers use this stack's line-up, HSE06 edges for the channel, and dielectric-dependent PBE0 edges for the vibrating glass. The channel is two mirrored halves, whose backs are capped with hydrogen and face each other across a gap.", "check_against_measurements": {"summary": "Barriers for holes were compared with 18 photoemission values from three groups, mostly of simple oxides on GaN. A change of insulator within one group's values was 0.63 eV off, against 1.03 eV for predicting no change, but among the metal oxides alone it was hardly better than predicting no change. Barriers for electrons failed the same check (1.6 eV off, no better than no change), and oxynitrides, the interface's own dipole and the other properties are unchecked.", "properties": {"barrier for holes": {"bar": "missed, with an error in a change of 0.63 eV, where 0.5 was allowed and predicting no change gives 1.03", "least_change_taken_as_resolved": "0.65 eV"}}, "failed": {"barrier for electrons": "an error in a change of 1.63 eV, against a bar of 0.50 and 1.60 for predicting no change"}}, "known_limit": "Against 12 measured cases on GaN and SiC, ten of this method's conduction edges were within about 0.8 eV, as often high as low. MgO's was about 3 eV too low, and that of an oxide of Al and Ti 1.5 eV too high. So a change in the barrier for electrons between insulators was no better than predicting none.", "caveats": ["By our own rule, a cell is partly crystallised if its cations' strongest Bragg peak is over half a perfect crystal's. Glassy ones have 0.15 to 0.4 of it, and some lie between.", "The hybrid's gaps of these glasses can miss those of real films by about 2 eV either way. Silica's is 9.9 eV against a measured 8.9 (Afanas'ev and Stesmans, 2000), and MgO's barriers on GaN are 2.3 eV for holes and 0.1 for electrons, against a measured 1.2 and 2.8 (Supardan and colleagues, 2019)."], "against_photoemission": "This very pair wasn't compared. In the check's Al₂O₃ on GaN, the insulator's conduction edge over the channel's valence edge is 0.13 eV above the median of 3 series of measurements (whose values span 0.8 eV), and the barrier for holes is within 0.1 eV of the median of 2 series of measurements (whose values span 0.8 eV). This design may miss by another amount.", "quench_ps": 13.8, "partly_crystallised": false, "strongest_bragg_peak_of_the_cations": 0.156, "barriers_ev": {"electrons": 2.5, "holes": 2.023}, "r2scan_gap_at_one_k_point_ev": 1.943, "largest_force_left_ev_angstrom": 0.068, "structure_from_learned_potential": {"lattice_angstrom": [[9.567, 5.524, 0.0], [-9.567, 5.524, 0.0], [0.0, 0.0, 45.082]], "sites_fractional": [["Ga", 0.9896, 0.4954, 0.6239], ["Ga", 0.1617, 0.8321, 0.6267], ["Ga", 0.0084, 0.0077, 0.6276], ["Ga", 0.171, 0.3396, 0.6218], ["Ga", 0.3399, 0.6725, 0.6231], ["Ga", 0.3354, 0.1711, 0.6231], ["Ga", 0.4995, 0.5026, 0.6181], ["Ga", 0.6693, 0.8367, 0.6198], ["Ga", 0.5059, 0.0039, 0.6239], ["Ga", 0.6637, 0.3318, 0.6198], ["Ga", 0.834, 0.6714, 0.622], ["Ga", 0.8485, 0.1592, 0.6228], ["N", 0.165, 0.6634, 0.6107], ["N", 0.3337, 0.9996, 0.6111], ["N", 0.1692, 0.1708, 0.6092], ["N", 0.3329, 0.5055, 0.6067], ["N", 0.5014, 0.8375, 0.6076], ["N", 0.4982, 0.3325, 0.6061], ["N", 0.6681, 0.6686, 0.607], ["N", 0.8385, 0.9942, 0.6063], ["N", 0.6771, 0.1676, 0.6097], ["N", 0.8312, 0.5022, 0.6082], ["N", 0.0019, 0.8357, 0.6088], ["N", 0.0011, 0.3371, 0.6088], ["Ga", 0.1664, 0.6665, 0.5663], ["Ga", 0.3326, 0.9991, 0.5663], ["Ga", 0.1659, 0.1659, 0.5656], ["Ga", 0.3324, 0.5009, 0.5641], ["Ga", 0.4998, 0.8337, 0.5646], ["Ga", 0.4989, 0.3323, 0.5637], ["Ga", 0.6679, 0.6675, 0.5641], ["Ga", 0.8351, 0.9994, 0.5643], ["Ga", 0.6683, 0.1657, 0.5655], ["Ga", 0.8338, 0.5011, 0.5647], ["Ga", 0.001, 0.8348, 0.5659], ["Ga", 0.9999, 0.3341, 0.5652], ["N", 0.0, 0.5, 0.5506], ["N", 0.1667, 0.8333, 0.5506], ["N", 0.0, 0.0, 0.5506], ["N", 0.1667, 0.3333, 0.5506], ["N", 0.3333, 0.6667, 0.5506], ["N", 0.3333, 0.1667, 0.5506], ["N", 0.5, 0.5, 0.5506], ["N", 0.6667, 0.8333, 0.5506], ["N", 0.5, 0.0, 0.5506], ["N", 0.6667, 0.3333, 0.5506], ["N", 0.8333, 0.6667, 0.5506], ["N", 0.8333, 0.1667, 0.5506], ["Ga", 0.0, 0.5, 0.5072], ["Ga", 0.1667, 0.8333, 0.5072], ["Ga", 0.0, 0.0, 0.5072], ["Ga", 0.1667, 0.3333, 0.5072], ["Ga", 0.3333, 0.6667, 0.5072], ["Ga", 0.3333, 0.1667, 0.5072], ["Ga", 0.5, 0.5, 0.5072], ["Ga", 0.6667, 0.8333, 0.5072], ["Ga", 0.5, 0.0, 0.5072], ["Ga", 0.6667, 0.3333, 0.5072], ["Ga", 0.8333, 0.6667, 0.5072], ["Ga", 0.8333, 0.1667, 0.5072], ["N", 0.1667, 0.6667, 0.493], ["N", 0.3333, 1.0, 0.493], ["N", 0.1667, 0.1667, 0.493], ["N", 0.3333, 0.5, 0.493], ["N", 0.5, 0.8333, 0.493], ["N", 0.5, 0.3333, 0.493], ["N", 0.6667, 0.6667, 0.493], ["N", 0.8333, 1.0, 0.493], ["N", 0.6667, 0.1667, 0.493], ["N", 0.8333, 0.5, 0.493], ["N", 0.0, 0.8333, 0.493], ["N", 1.0, 0.3333, 0.493], ["Ga", 0.1667, 0.6667, 0.4495], ["Ga", 0.3333, 1.0, 0.4495], ["Ga", 0.1667, 0.1667, 0.4495], ["Ga", 0.3333, 0.5, 0.4495], ["Ga", 0.5, 0.8333, 0.4495], ["Ga", 0.5, 0.3333, 0.4495], ["Ga", 0.6667, 0.6667, 0.4495], ["Ga", 0.8333, 1.0, 0.4495], ["Ga", 0.6667, 0.1667, 0.4495], ["Ga", 0.8333, 0.5, 0.4495], ["Ga", 0.0, 0.8333, 0.4495], ["Ga", 1.0, 0.3333, 0.4495], ["N", 0.0, 0.5, 0.4353], ["N", 0.1667, 0.8333, 0.4353], ["N", 0.0, 0.0, 0.4353], ["N", 0.1667, 0.3333, 0.4353], ["N", 0.3333, 0.6667, 0.4353], ["N", 0.3333, 0.1667, 0.4353], ["N", 0.5, 0.5, 0.4353], ["N", 0.6667, 0.8333, 0.4353], ["N", 0.5, 0.0, 0.4353], ["N", 0.6667, 0.3333, 0.4353], ["N", 0.8333, 0.6667, 0.4353], ["N", 0.8333, 0.1667, 0.4353], ["Ga", 0.0, 0.5, 0.3919], ["Ga", 0.1667, 0.8333, 0.3919], ["Ga", 0.0, 0.0, 0.3919], ["Ga", 0.1667, 0.3333, 0.3919], ["Ga", 0.3333, 0.6667, 0.3919], ["Ga", 0.3333, 0.1667, 0.3919], ["Ga", 0.5, 0.5, 0.3919], ["Ga", 0.6667, 0.8333, 0.3919], ["Ga", 0.5, 0.0, 0.3919], ["Ga", 0.6667, 0.3333, 0.3919], ["Ga", 0.8333, 0.6667, 0.3919], ["Ga", 0.8333, 0.1667, 0.3919], ["N", 0.1667, 0.6667, 0.3777], ["N", 0.3333, 1.0, 0.3777], ["N", 0.1667, 0.1667, 0.3777], ["N", 0.3333, 0.5, 0.3777], ["N", 0.5, 0.8333, 0.3777], ["N", 0.5, 0.3333, 0.3777], ["N", 0.6667, 0.6667, 0.3777], ["N", 0.8333, 1.0, 0.3777], ["N", 0.6667, 0.1667, 0.3777], ["N", 0.8333, 0.5, 0.3777], ["N", 0.0, 0.8333, 0.3777], ["N", 1.0, 0.3333, 0.3777], ["H", 0.3333, 1.0, 0.3551], ["H", 0.1667, 0.1667, 0.3551], ["H", 0.3333, 0.5, 0.3551], ["H", 0.5, 0.8333, 0.3551], ["H", 0.6667, 0.6667, 0.3551], ["H", 0.6667, 0.1667, 0.3551], ["H", 0.8333, 0.5, 0.3551], ["H", 0.0, 0.8333, 0.3551], ["H", 1.0, 0.3333, 0.3551], ["Ga", 0.0071, 0.513, 0.9962], ["Ga", 0.1792, 0.8345, 0.9996], ["Ga", 0.0043, 0.0026, 0.9988], ["Ga", 0.1781, 0.3313, 0.9991], ["Ga", 0.339, 0.6627, 0.0021], ["Ga", 0.339, 0.1664, 0.0049], ["Ga", 0.5094, 0.5051, 0.002], ["Ga", 0.6706, 0.834, 0.0037], ["Ga", 0.5058, 0.9962, 0.0015], ["Ga", 0.6747, 0.3408, 0.9976], ["Ga", 0.8399, 0.6733, 0.003], ["Ga", 0.8324, 0.1666, 0.9977], ["N", 0.1723, 0.6654, 0.0145], ["N", 0.341, 0.9991, 0.0154], ["N", 0.1675, 0.1654, 0.0152], ["N", 0.337, 0.4964, 0.0151], ["N", 0.5022, 0.8296, 0.0164], ["N", 0.5089, 0.3371, 0.0142], ["N", 0.6731, 0.6692, 0.0171], ["N", 0.8401, 0.0059, 0.0146], ["N", 0.6697, 0.1716, 0.0129], ["N", 0.8398, 0.503, 0.0141], ["N", 0.0126, 0.8401, 0.0133], ["N", 0.0066, 0.3381, 0.0088], ["Ga", 0.1665, 0.6658, 0.0575], ["Ga", 0.334, 0.9986, 0.0582], ["Ga", 0.1655, 0.1664, 0.0581], ["Ga", 0.3335, 0.4993, 0.0581], ["Ga", 0.4999, 0.8326, 0.0588], ["Ga", 0.5028, 0.3348, 0.0578], ["Ga", 0.6673, 0.6669, 0.0591], ["Ga", 0.835, 0.0017, 0.0576], ["Ga", 0.6673, 0.168, 0.0569], ["Ga", 0.8342, 0.4996, 0.0572], ["Ga", 0.0025, 0.8353, 0.0573], ["Ga", 0.0009, 0.3345, 0.0557], ["N", 0.0, 0.5, 0.0718], ["N", 0.1667, 0.8333, 0.0718], ["N", 0.0, 0.0, 0.0718], ["N", 0.1667, 0.3333, 0.0718], ["N", 0.3333, 0.6667, 0.0718], ["N", 0.3333, 0.1667, 0.0718], ["N", 0.5, 0.5, 0.0718], ["N", 0.6667, 0.8333, 0.0718], ["N", 0.5, 0.0, 0.0718], ["N", 0.6667, 0.3333, 0.0718], ["N", 0.8333, 0.6667, 0.0718], ["N", 0.8333, 0.1667, 0.0718], ["Ga", 0.0, 0.5, 0.1152], ["Ga", 0.1667, 0.8333, 0.1152], ["Ga", 0.0, 0.0, 0.1152], ["Ga", 0.1667, 0.3333, 0.1152], ["Ga", 0.3333, 0.6667, 0.1152], ["Ga", 0.3333, 0.1667, 0.1152], ["Ga", 0.5, 0.5, 0.1152], ["Ga", 0.6667, 0.8333, 0.1152], ["Ga", 0.5, 0.0, 0.1152], ["Ga", 0.6667, 0.3333, 0.1152], ["Ga", 0.8333, 0.6667, 0.1152], ["Ga", 0.8333, 0.1667, 0.1152], ["N", 0.1667, 0.6667, 0.1294], ["N", 0.3333, 1.0, 0.1294], ["N", 0.1667, 0.1667, 0.1294], ["N", 0.3333, 0.5, 0.1294], ["N", 0.5, 0.8333, 0.1294], ["N", 0.5, 0.3333, 0.1294], ["N", 0.6667, 0.6667, 0.1294], ["N", 0.8333, 1.0, 0.1294], ["N", 0.6667, 0.1667, 0.1294], ["N", 0.8333, 0.5, 0.1294], ["N", 0.0, 0.8333, 0.1294], ["N", 1.0, 0.3333, 0.1294], ["Ga", 0.1667, 0.6667, 0.1728], ["Ga", 0.3333, 1.0, 0.1728], ["Ga", 0.1667, 0.1667, 0.1728], ["Ga", 0.3333, 0.5, 0.1728], ["Ga", 0.5, 0.8333, 0.1728], ["Ga", 0.5, 0.3333, 0.1728], ["Ga", 0.6667, 0.6667, 0.1728], ["Ga", 0.8333, 1.0, 0.1728], ["Ga", 0.6667, 0.1667, 0.1728], ["Ga", 0.8333, 0.5, 0.1728], ["Ga", 0.0, 0.8333, 0.1728], ["Ga", 1.0, 0.3333, 0.1728], ["N", 0.0, 0.5, 0.187], ["N", 0.1667, 0.8333, 0.187], ["N", 0.0, 0.0, 0.187], ["N", 0.1667, 0.3333, 0.187], ["N", 0.3333, 0.6667, 0.187], ["N", 0.3333, 0.1667, 0.187], ["N", 0.5, 0.5, 0.187], ["N", 0.6667, 0.8333, 0.187], ["N", 0.5, 0.0, 0.187], ["N", 0.6667, 0.3333, 0.187], ["N", 0.8333, 0.6667, 0.187], ["N", 0.8333, 0.1667, 0.187], ["Ga", 0.0, 0.5, 0.2304], ["Ga", 0.1667, 0.8333, 0.2304], ["Ga", 0.0, 0.0, 0.2304], ["Ga", 0.1667, 0.3333, 0.2304], ["Ga", 0.3333, 0.6667, 0.2304], ["Ga", 0.3333, 0.1667, 0.2304], ["Ga", 0.5, 0.5, 0.2304], ["Ga", 0.6667, 0.8333, 0.2304], ["Ga", 0.5, 0.0, 0.2304], ["Ga", 0.6667, 0.3333, 0.2304], ["Ga", 0.8333, 0.6667, 0.2304], ["Ga", 0.8333, 0.1667, 0.2304], ["N", 0.1667, 0.6667, 0.2446], ["N", 0.3333, 1.0, 0.2446], ["N", 0.1667, 0.1667, 0.2446], ["N", 0.3333, 0.5, 0.2446], ["N", 0.5, 0.8333, 0.2446], ["N", 0.5, 0.3333, 0.2446], ["N", 0.6667, 0.6667, 0.2446], ["N", 0.8333, 1.0, 0.2446], ["N", 0.6667, 0.1667, 0.2446], ["N", 0.8333, 0.5, 0.2446], ["N", 0.0, 0.8333, 0.2446], ["N", 1.0, 0.3333, 0.2446], ["H", 0.3333, 1.0, 0.2673], ["H", 0.1667, 0.1667, 0.2673], ["H", 0.3333, 0.5, 0.2673], ["H", 0.5, 0.8333, 0.2673], ["H", 0.6667, 0.6667, 0.2673], ["H", 0.6667, 0.1667, 0.2673], ["H", 0.8333, 0.5, 0.2673], ["H", 0.0, 0.8333, 0.2673], ["H", 1.0, 0.3333, 0.2673], ["Al", 0.1586, 0.5955, 0.8257], ["O", 0.1054, 0.9664, 0.6611], ["O", 0.7118, 0.3859, 0.9566], ["O", 0.0415, 0.109, 0.898], ["Al", 0.014, 0.9954, 0.7255], ["Al", 0.5367, 0.5239, 0.894], ["Al", 0.2776, 0.3547, 0.8292], ["O", 0.9807, 0.2744, 0.7134], ["O", 0.5577, 0.6862, 0.9157], ["Al", 0.2367, 0.0794, 0.6891], ["O", 0.595, 0.6988, 0.7055], ["O", 0.8536, 0.0504, 0.8102], ["O", 0.5223, 0.9928, 0.6643], ["O", 0.6483, 0.464, 0.7042], ["O", 0.6831, 0.5423, 0.9196], ["B", 0.4426, 0.2444, 0.8659], ["O", 0.7082, 0.4887, 0.8006], ["Al", 0.6598, 0.8216, 0.8871], ["Al", 0.0806, 0.6007, 0.6869], ["Al", 0.3593, 0.8033, 0.9438], ["O", 0.3977, 0.1065, 0.8748], ["O", 0.2585, 0.0925, 0.7698], ["O", 0.6002, 0.7609, 0.8213], ["O", 0.7999, 0.9383, 0.8626], ["O", 0.8482, 0.5427, 0.8543], ["O", 0.3908, 0.0812, 0.7121], ["O", 0.7737, 0.3886, 0.8927], ["O", 0.0001, 0.5756, 0.9571], ["O", 0.629, 0.3338, 0.6596], ["Al", 0.688, 0.6909, 0.9424], ["O", 0.6267, 0.6539, 0.8652], ["O", 0.4839, 0.5031, 0.6582], ["O", 0.8376, 0.695, 0.6631], ["O", 0.2448, 0.5291, 0.7587], ["B", 0.2823, 0.2271, 0.9482], ["O", 0.3994, 0.9543, 0.7694], ["O", 0.8934, 0.8596, 0.7037], ["O", 0.9431, 0.1275, 0.655], ["O", 0.3242, 0.262, 0.8577], ["O", 0.1896, 0.3698, 0.6629], ["Al", 0.7506, 0.1331, 0.8035], ["O", 0.0638, 0.4884, 0.8566], ["O", 0.5609, 0.2974, 0.8431], ["O", 0.5158, 0.351, 0.8903], ["O", 0.3964, 0.4277, 0.7082], ["Al", 0.8403, 0.267, 0.7353], ["O", 0.2909, 0.745, 0.8469], ["O", 0.7863, 0.1219, 0.9579], ["O", 0.2774, 0.1881, 0.919], ["O", 0.1551, 0.1826, 0.8057], ["Al", 0.996, 0.1347, 0.784], ["O", 0.561, 0.9926, 0.8089], ["O", 0.9649, 0.009, 0.7595], ["O", 0.3331, 0.7424, 0.7958], ["Al", 0.009, 0.8011, 0.686], ["O", 0.5406, 0.168, 0.9271], ["O", 0.8313, 0.6873, 0.9626], ["O", 0.3504, 0.4471, 0.9056], ["O", 0.4251, 0.9277, 0.9118], ["O", 0.1538, 0.3322, 0.8608], ["Al", 0.5445, 0.0736, 0.7005], ["O", 0.8687, 0.647, 0.7682], ["B", 0.5041, 0.0471, 0.7884], ["B", 0.046, 0.364, 0.8644], ["O", 0.5081, 0.9456, 0.9624], ["Al", 0.5509, 0.3227, 0.8047], ["Al", 0.4976, 0.373, 0.6781], ["Al", 0.4642, 0.8157, 0.8267], ["O", 0.9615, 0.4531, 0.7447], ["Al", 0.0061, 0.6313, 0.7518], ["O", 0.9293, 0.4652, 0.6676], ["O", 0.6814, 0.855, 0.6608], ["O", 0.2364, 0.6932, 0.9123], ["Al", 0.3404, 0.5145, 0.6807], ["B", 0.1799, 0.436, 0.7803], ["O", 0.9424, 0.6225, 0.9065], ["Al", 0.8831, 0.0924, 0.8833], ["B", 0.265, 0.185, 0.7896], ["O", 0.9934, 0.6579, 0.7122], ["O", 0.1288, 0.7531, 0.6655], ["O", 0.5187, 0.8298, 0.8681], ["B", 0.8673, 0.5307, 0.8841], ["O", 0.4336, 0.5221, 0.8346], ["O", 0.5472, 0.9298, 0.7153], ["O", 0.789, 0.1672, 0.7665], ["Al", 0.7971, 0.8798, 0.8256], ["Al", 0.8902, 0.6349, 0.8155], ["O", 0.9264, 0.2625, 0.8778], ["O", 0.527, 0.543, 0.9622], ["Al", 0.6258, 0.3475, 0.9189], ["Al", 0.5628, 0.5452, 0.7234], ["Al", 0.053, 0.2295, 0.6834], ["O", 0.7253, 0.0069, 0.9102], ["O", 0.2552, 0.3343, 0.9586], ["Al", 0.225, 0.2679, 0.889], ["O", 0.1901, 0.5415, 0.7016], ["Al", 0.3553, 0.7917, 0.8831], ["Al", 0.7381, 0.3468, 0.8526], ["O", 0.8335, 0.8533, 0.9178], ["O", 0.6921, 0.8332, 0.9639], ["Al", 0.1072, 0.7241, 0.9284], ["O", 0.3446, 0.6459, 0.9602], ["O", 0.7103, 0.2451, 0.7086], ["O", 0.7829, 0.2618, 0.8283], ["O", 0.9919, 0.0225, 0.9572], ["Al", 0.3811, 0.5239, 0.9414], ["O", 0.3212, 0.153, 0.9652], ["O", 0.3562, 0.2092, 0.6645], ["O", 0.19, 0.7791, 0.7573], ["Al", 0.3537, 0.0567, 0.9113], ["Al", 0.0243, 0.9653, 0.9202], ["Al", 0.1096, 0.4314, 0.733], ["O", 0.0759, 0.3082, 0.7694], ["Al", 0.8145, 0.9815, 0.9441], ["Al", 0.8388, 0.5543, 0.9428], ["O", 0.1273, 0.147, 0.7039], ["Al", 0.759, 0.4043, 0.6869], ["O", 0.6167, 0.5496, 0.7596], ["O", 0.0355, 0.6193, 0.8054], ["B", 0.7288, 0.5639, 0.7734], ["Al", 0.7433, 0.7654, 0.6827], ["B", 0.5518, 0.6385, 0.8391], ["O", 0.2223, 0.82, 0.9605], ["B", 0.3038, 0.8075, 0.7747], ["Al", 0.2795, 0.9841, 0.7438], ["O", 0.3863, 0.3067, 0.7989], ["O", 0.5505, 0.1831, 0.7865], ["O", 0.8717, 0.7786, 0.8215], ["O", 0.3886, 0.6851, 0.6643], ["O", 0.1994, 0.4594, 0.8103], ["O", 0.1384, 0.936, 0.718], ["Al", 0.5345, 0.8366, 0.6829], ["O", 0.1472, 0.9062, 0.9161], ["Al", 0.6146, 0.0582, 0.933]]}, "structure_after_r2scan": {"lattice_angstrom": [[9.567, 5.524, 0.0], [-9.567, 5.524, 0.0], [0.0, 0.0, 45.082]], "sites_fractional": [["Ga", 0.9857, 0.4937, 0.6236], ["Ga", 0.1579, 0.8294, 0.6262], ["Ga", 0.0051, 0.0053, 0.6269], ["Ga", 0.1669, 0.3382, 0.6215], ["Ga", 0.3365, 0.6709, 0.6229], ["Ga", 0.3319, 0.1697, 0.6229], ["Ga", 0.496, 0.501, 0.618], ["Ga", 0.6658, 0.8355, 0.6197], ["Ga", 0.5021, 0.0024, 0.6238], ["Ga", 0.6604, 0.3312, 0.6198], ["Ga", 0.8303, 0.6703, 0.6216], ["Ga", 0.8443, 0.158, 0.6227], ["N", 0.1618, 0.6616, 0.6105], ["N", 0.3301, 0.9983, 0.611], ["N", 0.166, 0.1697, 0.6091], ["N", 0.3296, 0.5041, 0.6066], ["N", 0.4982, 0.8364, 0.6076], ["N", 0.4948, 0.3311, 0.606], ["N", 0.6644, 0.6675, 0.6069], ["N", 0.8356, 0.9928, 0.6064], ["N", 0.6737, 0.1667, 0.6098], ["N", 0.828, 0.5013, 0.608], ["N", 0.999, 0.834, 0.6084], ["N", 0.9976, 0.3357, 0.6086], ["Ga", 0.166, 0.6661, 0.5662], ["Ga", 0.3322, 0.999, 0.5663], ["Ga", 0.1657, 0.166, 0.5656], ["Ga", 0.332, 0.5008, 0.5641], ["Ga", 0.4994, 0.8337, 0.5647], ["Ga", 0.4986, 0.3323, 0.5637], ["Ga", 0.6675, 0.6675, 0.5641], ["Ga", 0.8348, 0.9991, 0.5643], ["Ga", 0.668, 0.1657, 0.5656], ["Ga", 0.8334, 0.5011, 0.5647], ["Ga", 0.0005, 0.8345, 0.5657], ["Ga", 0.9995, 0.334, 0.5651], ["N", 0.0, 0.5, 0.5506], ["N", 0.1667, 0.8333, 0.5506], ["N", 0.0, 0.0, 0.5506], ["N", 0.1667, 0.3333, 0.5506], ["N", 0.3333, 0.6667, 0.5506], ["N", 0.3333, 0.1667, 0.5506], ["N", 0.5, 0.5, 0.5506], ["N", 0.6667, 0.8333, 0.5506], ["N", 0.5, 0.0, 0.5506], ["N", 0.6667, 0.3333, 0.5506], ["N", 0.8333, 0.6667, 0.5506], ["N", 0.8333, 0.1667, 0.5506], ["Ga", 0.0, 0.5, 0.5072], ["Ga", 0.1667, 0.8333, 0.5072], ["Ga", 0.0, 0.0, 0.5072], ["Ga", 0.1667, 0.3333, 0.5072], ["Ga", 0.3333, 0.6667, 0.5072], ["Ga", 0.3333, 0.1667, 0.5072], ["Ga", 0.5, 0.5, 0.5072], ["Ga", 0.6667, 0.8333, 0.5072], ["Ga", 0.5, 0.0, 0.5072], ["Ga", 0.6667, 0.3333, 0.5072], ["Ga", 0.8333, 0.6667, 0.5072], ["Ga", 0.8333, 0.1667, 0.5072], ["N", 0.1667, 0.6667, 0.493], ["N", 0.3333, 1.0, 0.493], ["N", 0.1667, 0.1667, 0.493], ["N", 0.3333, 0.5, 0.493], ["N", 0.5, 0.8333, 0.493], ["N", 0.5, 0.3333, 0.493], ["N", 0.6667, 0.6667, 0.493], ["N", 0.8333, 1.0, 0.493], ["N", 0.6667, 0.1667, 0.493], ["N", 0.8333, 0.5, 0.493], ["N", 0.0, 0.8333, 0.493], ["N", 1.0, 0.3333, 0.493], ["Ga", 0.1667, 0.6667, 0.4495], ["Ga", 0.3333, 1.0, 0.4495], ["Ga", 0.1667, 0.1667, 0.4495], ["Ga", 0.3333, 0.5, 0.4495], ["Ga", 0.5, 0.8333, 0.4495], ["Ga", 0.5, 0.3333, 0.4495], ["Ga", 0.6667, 0.6667, 0.4495], ["Ga", 0.8333, 1.0, 0.4495], ["Ga", 0.6667, 0.1667, 0.4495], ["Ga", 0.8333, 0.5, 0.4495], ["Ga", 0.0, 0.8333, 0.4495], ["Ga", 1.0, 0.3333, 0.4495], ["N", 0.0, 0.5, 0.4353], ["N", 0.1667, 0.8333, 0.4353], ["N", 0.0, 0.0, 0.4353], ["N", 0.1667, 0.3333, 0.4353], ["N", 0.3333, 0.6667, 0.4353], ["N", 0.3333, 0.1667, 0.4353], ["N", 0.5, 0.5, 0.4353], ["N", 0.6667, 0.8333, 0.4353], ["N", 0.5, 0.0, 0.4353], ["N", 0.6667, 0.3333, 0.4353], ["N", 0.8333, 0.6667, 0.4353], ["N", 0.8333, 0.1667, 0.4353], ["Ga", 0.0, 0.5, 0.3919], ["Ga", 0.1667, 0.8333, 0.3919], ["Ga", 0.0, 0.0, 0.3919], ["Ga", 0.1667, 0.3333, 0.3919], ["Ga", 0.3333, 0.6667, 0.3919], ["Ga", 0.3333, 0.1667, 0.3919], ["Ga", 0.5, 0.5, 0.3919], ["Ga", 0.6667, 0.8333, 0.3919], ["Ga", 0.5, 0.0, 0.3919], ["Ga", 0.6667, 0.3333, 0.3919], ["Ga", 0.8333, 0.6667, 0.3919], ["Ga", 0.8333, 0.1667, 0.3919], ["N", 0.1667, 0.6667, 0.3777], ["N", 0.3333, 1.0, 0.3777], ["N", 0.1667, 0.1667, 0.3777], ["N", 0.3333, 0.5, 0.3777], ["N", 0.5, 0.8333, 0.3777], ["N", 0.5, 0.3333, 0.3777], ["N", 0.6667, 0.6667, 0.3777], ["N", 0.8333, 1.0, 0.3777], ["N", 0.6667, 0.1667, 0.3777], ["N", 0.8333, 0.5, 0.3777], ["N", 0.0, 0.8333, 0.3777], ["N", 1.0, 0.3333, 0.3777], ["H", 0.3333, 1.0, 0.3551], ["H", 0.1667, 0.1667, 0.3551], ["H", 0.3333, 0.5, 0.3551], ["H", 0.5, 0.8333, 0.3551], ["H", 0.6667, 0.6667, 0.3551], ["H", 0.6667, 0.1667, 0.3551], ["H", 0.8333, 0.5, 0.3551], ["H", 0.0, 0.8333, 0.3551], ["H", 1.0, 0.3333, 0.3551], ["Ga", 0.0034, 0.5126, 0.9959], ["Ga", 0.1749, 0.8338, 0.9995], ["Ga", 0.0003, 0.0021, 0.9984], ["Ga", 0.1745, 0.3307, 0.9987], ["Ga", 0.3355, 0.6617, 0.0019], ["Ga", 0.3359, 0.1659, 0.0043], ["Ga", 0.5054, 0.5039, 0.0017], ["Ga", 0.6671, 0.8326, 0.0035], ["Ga", 0.5022, 0.9949, 0.0012], ["Ga", 0.6709, 0.3396, 0.9975], ["Ga", 0.8361, 0.6722, 0.0025], ["Ga", 0.8284, 0.1652, 0.9971], ["N", 0.1692, 0.665, 0.0143], ["N", 0.3379, 0.9987, 0.015], ["N", 0.1645, 0.1647, 0.0149], ["N", 0.3338, 0.4957, 0.0151], ["N", 0.4993, 0.8287, 0.0162], ["N", 0.5057, 0.3364, 0.0141], ["N", 0.6698, 0.668, 0.0168], ["N", 0.8367, 0.0049, 0.0144], ["N", 0.6663, 0.1703, 0.0128], ["N", 0.8365, 0.5023, 0.0139], ["N", 0.0086, 0.8391, 0.013], ["N", 0.0031, 0.3373, 0.0085], ["Ga", 0.1662, 0.6658, 0.0574], ["Ga", 0.3337, 0.9988, 0.058], ["Ga", 0.1651, 0.1663, 0.0579], ["Ga", 0.3331, 0.4992, 0.058], ["Ga", 0.4996, 0.8326, 0.0586], ["Ga", 0.5023, 0.3347, 0.0576], ["Ga", 0.667, 0.6667, 0.0589], ["Ga", 0.8347, 0.0016, 0.0574], ["Ga", 0.6668, 0.1678, 0.0568], ["Ga", 0.8338, 0.4996, 0.0571], ["Ga", 0.0019, 0.8352, 0.0571], ["Ga", 0.0004, 0.3344, 0.0555], ["N", 0.0, 0.5, 0.0718], ["N", 0.1667, 0.8333, 0.0718], ["N", 0.0, 0.0, 0.0718], ["N", 0.1667, 0.3333, 0.0718], ["N", 0.3333, 0.6667, 0.0718], ["N", 0.3333, 0.1667, 0.0718], ["N", 0.5, 0.5, 0.0718], ["N", 0.6667, 0.8333, 0.0718], ["N", 0.5, 0.0, 0.0718], ["N", 0.6667, 0.3333, 0.0718], ["N", 0.8333, 0.6667, 0.0718], ["N", 0.8333, 0.1667, 0.0718], ["Ga", 0.0, 0.5, 0.1152], ["Ga", 0.1667, 0.8333, 0.1152], ["Ga", 0.0, 0.0, 0.1152], ["Ga", 0.1667, 0.3333, 0.1152], ["Ga", 0.3333, 0.6667, 0.1152], ["Ga", 0.3333, 0.1667, 0.1152], ["Ga", 0.5, 0.5, 0.1152], ["Ga", 0.6667, 0.8333, 0.1152], ["Ga", 0.5, 0.0, 0.1152], ["Ga", 0.6667, 0.3333, 0.1152], ["Ga", 0.8333, 0.6667, 0.1152], ["Ga", 0.8333, 0.1667, 0.1152], ["N", 0.1667, 0.6667, 0.1294], ["N", 0.3333, 1.0, 0.1294], ["N", 0.1667, 0.1667, 0.1294], ["N", 0.3333, 0.5, 0.1294], ["N", 0.5, 0.8333, 0.1294], ["N", 0.5, 0.3333, 0.1294], ["N", 0.6667, 0.6667, 0.1294], ["N", 0.8333, 1.0, 0.1294], ["N", 0.6667, 0.1667, 0.1294], ["N", 0.8333, 0.5, 0.1294], ["N", 0.0, 0.8333, 0.1294], ["N", 1.0, 0.3333, 0.1294], ["Ga", 0.1667, 0.6667, 0.1728], ["Ga", 0.3333, 1.0, 0.1728], ["Ga", 0.1667, 0.1667, 0.1728], ["Ga", 0.3333, 0.5, 0.1728], ["Ga", 0.5, 0.8333, 0.1728], ["Ga", 0.5, 0.3333, 0.1728], ["Ga", 0.6667, 0.6667, 0.1728], ["Ga", 0.8333, 1.0, 0.1728], ["Ga", 0.6667, 0.1667, 0.1728], ["Ga", 0.8333, 0.5, 0.1728], ["Ga", 0.0, 0.8333, 0.1728], ["Ga", 1.0, 0.3333, 0.1728], ["N", 0.0, 0.5, 0.187], ["N", 0.1667, 0.8333, 0.187], ["N", 0.0, 0.0, 0.187], ["N", 0.1667, 0.3333, 0.187], ["N", 0.3333, 0.6667, 0.187], ["N", 0.3333, 0.1667, 0.187], ["N", 0.5, 0.5, 0.187], ["N", 0.6667, 0.8333, 0.187], ["N", 0.5, 0.0, 0.187], ["N", 0.6667, 0.3333, 0.187], ["N", 0.8333, 0.6667, 0.187], ["N", 0.8333, 0.1667, 0.187], ["Ga", 0.0, 0.5, 0.2304], ["Ga", 0.1667, 0.8333, 0.2304], ["Ga", 0.0, 0.0, 0.2304], ["Ga", 0.1667, 0.3333, 0.2304], ["Ga", 0.3333, 0.6667, 0.2304], ["Ga", 0.3333, 0.1667, 0.2304], ["Ga", 0.5, 0.5, 0.2304], ["Ga", 0.6667, 0.8333, 0.2304], ["Ga", 0.5, 0.0, 0.2304], ["Ga", 0.6667, 0.3333, 0.2304], ["Ga", 0.8333, 0.6667, 0.2304], ["Ga", 0.8333, 0.1667, 0.2304], ["N", 0.1667, 0.6667, 0.2446], ["N", 0.3333, 1.0, 0.2446], ["N", 0.1667, 0.1667, 0.2446], ["N", 0.3333, 0.5, 0.2446], ["N", 0.5, 0.8333, 0.2446], ["N", 0.5, 0.3333, 0.2446], ["N", 0.6667, 0.6667, 0.2446], ["N", 0.8333, 1.0, 0.2446], ["N", 0.6667, 0.1667, 0.2446], ["N", 0.8333, 0.5, 0.2446], ["N", 0.0, 0.8333, 0.2446], ["N", 1.0, 0.3333, 0.2446], ["H", 0.3333, 1.0, 0.2673], ["H", 0.1667, 0.1667, 0.2673], ["H", 0.3333, 0.5, 0.2673], ["H", 0.5, 0.8333, 0.2673], ["H", 0.6667, 0.6667, 0.2673], ["H", 0.6667, 0.1667, 0.2673], ["H", 0.8333, 0.5, 0.2673], ["H", 0.0, 0.8333, 0.2673], ["H", 1.0, 0.3333, 0.2673], ["Al", 0.142, 0.5895, 0.8258], ["O", 0.0979, 0.9659, 0.6608], ["O", 0.7016, 0.3811, 0.9563], ["O", 0.0267, 0.1033, 0.8975], ["Al", 0.0045, 0.9939, 0.7252], ["Al", 0.5238, 0.5181, 0.8938], ["Al", 0.2628, 0.3489, 0.8292], ["O", 0.9697, 0.2705, 0.7134], ["O", 0.5453, 0.6804, 0.9157], ["Al", 0.228, 0.0782, 0.6888], ["O", 0.5858, 0.6955, 0.7057], ["O", 0.8358, 0.0428, 0.8093], ["O", 0.5147, 0.9904, 0.6641], ["O", 0.6393, 0.4624, 0.7043], ["O", 0.672, 0.5376, 0.9193], ["B", 0.4276, 0.2384, 0.8661], ["O", 0.6939, 0.4822, 0.8008], ["Al", 0.6449, 0.8156, 0.8868], ["Al", 0.0702, 0.5987, 0.6868], ["Al", 0.3476, 0.7996, 0.9435], ["O", 0.3825, 0.1002, 0.8747], ["O", 0.2422, 0.088, 0.7691], ["O", 0.5842, 0.7544, 0.8209], ["O", 0.7843, 0.9321, 0.8621], ["O", 0.833, 0.5373, 0.8542], ["O", 0.3805, 0.0776, 0.7119], ["O", 0.7604, 0.3832, 0.8925], ["O", 0.9907, 0.5711, 0.9567], ["O", 0.6236, 0.3371, 0.6592], ["Al", 0.6792, 0.6873, 0.942], ["O", 0.6118, 0.6483, 0.8651], ["O", 0.4758, 0.5001, 0.6579], ["O", 0.8303, 0.6956, 0.6625], ["O", 0.2323, 0.5205, 0.7588], ["B", 0.272, 0.2256, 0.9479], ["O", 0.3824, 0.9474, 0.7692], ["O", 0.8847, 0.859, 0.7032], ["O", 0.9347, 0.1277, 0.6551], ["O", 0.3092, 0.2563, 0.8578], ["O", 0.1819, 0.3682, 0.6626], ["Al", 0.7341, 0.1271, 0.803], ["O", 0.0463, 0.4815, 0.8566], ["O", 0.5454, 0.2918, 0.8433], ["O", 0.5014, 0.345, 0.8905], ["O", 0.3865, 0.424, 0.7077], ["Al", 0.8276, 0.2622, 0.7351], ["O", 0.2747, 0.7385, 0.847], ["O", 0.7764, 0.117, 0.9575], ["O", 0.2603, 0.182, 0.9189], ["O", 0.1392, 0.1751, 0.8057], ["Al", 0.9818, 0.128, 0.7841], ["O", 0.5442, 0.9864, 0.8086], ["O", 0.9486, 0.0058, 0.7586], ["O", 0.316, 0.7359, 0.7957], ["Al", 0.0004, 0.8005, 0.6856], ["O", 0.529, 0.163, 0.9264], ["O", 0.8225, 0.6827, 0.962], ["O", 0.3381, 0.443, 0.9054], ["O", 0.4128, 0.9228, 0.9114], ["O", 0.1391, 0.328, 0.8609], ["Al", 0.5341, 0.0694, 0.7005], ["O", 0.851, 0.6379, 0.7672], ["B", 0.4862, 0.0407, 0.7884], ["B", 0.0297, 0.3576, 0.8645], ["O", 0.4969, 0.9422, 0.962], ["Al", 0.5347, 0.3169, 0.8049], ["Al", 0.4899, 0.3712, 0.6781], ["Al", 0.4475, 0.8089, 0.8265], ["O", 0.9484, 0.4492, 0.7439], ["Al", 0.99, 0.6262, 0.751], ["O", 0.9205, 0.4634, 0.6671], ["O", 0.6715, 0.8503, 0.6607], ["O", 0.2241, 0.6881, 0.9122], ["Al", 0.332, 0.5117, 0.6806], ["B", 0.1643, 0.4288, 0.7805], ["O", 0.9309, 0.6172, 0.9062], ["Al", 0.8678, 0.0853, 0.8831], ["B", 0.2496, 0.1785, 0.7895], ["O", 0.9805, 0.655, 0.7115], ["O", 0.1197, 0.7508, 0.6651], ["O", 0.5034, 0.8228, 0.8678], ["B", 0.8539, 0.525, 0.884], ["O", 0.419, 0.5155, 0.8344], ["O", 0.5352, 0.9252, 0.7152], ["O", 0.7669, 0.1628, 0.7661], ["Al", 0.7806, 0.8734, 0.8251], ["Al", 0.8748, 0.6287, 0.8158], ["O", 0.9092, 0.2544, 0.8773], ["O", 0.5181, 0.5402, 0.9619], ["Al", 0.6135, 0.3424, 0.9188], ["Al", 0.5508, 0.5409, 0.7237], ["Al", 0.0444, 0.2285, 0.6834], ["O", 0.7105, 0.9996, 0.9099], ["O", 0.2451, 0.3324, 0.9582], ["Al", 0.2099, 0.2633, 0.889], ["O", 0.1782, 0.5382, 0.7016], ["Al", 0.3409, 0.7859, 0.8829], ["Al", 0.7233, 0.3407, 0.8524], ["O", 0.8221, 0.849, 0.9174], ["O", 0.6828, 0.8289, 0.9636], ["Al", 0.0952, 0.7197, 0.9282], ["O", 0.3351, 0.6436, 0.96], ["O", 0.6998, 0.2414, 0.7078], ["O", 0.7658, 0.2552, 0.8278], ["O", 0.9823, 0.0184, 0.9568], ["Al", 0.3736, 0.524, 0.9409], ["O", 0.3187, 0.1566, 0.9645], ["O", 0.3497, 0.207, 0.6643], ["O", 0.1731, 0.7706, 0.7569], ["Al", 0.3403, 0.0507, 0.9112], ["Al", 0.0139, 0.962, 0.9198], ["Al", 0.0971, 0.4277, 0.733], ["O", 0.0576, 0.3016, 0.7698], ["Al", 0.804, 0.977, 0.9438], ["Al", 0.8287, 0.5486, 0.9425], ["O", 0.1189, 0.1454, 0.7036], ["Al", 0.7506, 0.4031, 0.687], ["O", 0.5988, 0.5403, 0.7601], ["O", 0.0194, 0.6136, 0.8057], ["B", 0.7124, 0.556, 0.7735], ["Al", 0.734, 0.7619, 0.6829], ["B", 0.5362, 0.6324, 0.8389], ["O", 0.2112, 0.8174, 0.9601], ["B", 0.2862, 0.8008, 0.7747], ["Al", 0.2682, 0.9821, 0.7435], ["O", 0.3702, 0.3007, 0.7988], ["O", 0.5297, 0.1758, 0.7865], ["O", 0.8548, 0.7722, 0.8207], ["O", 0.3804, 0.6818, 0.6643], ["O", 0.1839, 0.4537, 0.8105], ["O", 0.1281, 0.9332, 0.7174], ["Al", 0.5256, 0.8331, 0.6831], ["O", 0.1356, 0.9018, 0.9155], ["Al", 0.6022, 0.053, 0.9325]]}, "definitions": "The barrier for holes is the channel's valence edge less the insulator's, and that for electrons is the insulator's conduction edge less the channel's. By our own rule, the glass's valence edge passes over one filled level for every 20 anions, which in oxides usually puts it 0.2 to 0.7 eV under the highest, and with nitrogen can put it further. Its conduction edge passes over up to as many empty levels that are spread over fewer than ten atoms.", "run_times": ["r²SCAN and HSE06 on the channel's crystal (4 atoms): 11 s on 16 vCPUs (Intel Xeon).", "melt, quench and vibrations of the glass with PET-MAD, 6 runs (125 atoms): 2,218 to 2,417 s each on 4 vCPUs (AMD EPYC).", "r²SCAN relaxation of the glass in the DFT code, 6 runs (125 atoms): 104 to 280 s each on 16 vCPUs (AMD EPYC).", "levels of the glass in the DFT code, once with HSE06 and twice with dielectric-dependent PBE0, 6 runs (125 atoms): 142 to 406 s each on 16 vCPUs (AMD EPYC, Intel Xeon).", "melt and quench of the insulator on the channel with PET-MAD, 10 runs (302 atoms): 842 to 2,410 s each on 16 vCPUs (AMD EPYC, Intel Xeon).", "r²SCAN relaxation of the stack in the DFT code, 10 runs (392 atoms): 344 to 1,268 s each on 16 vCPUs (AMD EPYC, Intel Xeon)."]}